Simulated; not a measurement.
{"formula": "Zr3PdAl3Ge2", "space_group": "P-62m", "property": "magnetic ground state among collinear orders", "method": {"name": "r²SCAN", "program": "dft", "known_error": "On metals with no moment on V to Ni or in an f shell in our tests, it told rightly whether a magnet has a net moment or is an antiferromagnet in 4 of 7, gave moments to 7 of 18 that have no magnetic order, and made weak magnets' moments several times too large. Its competing phases and elements may have used any of our builds. Put on one zero, their energies agreed within 0.13 meV per atom in nine of ten, but about one magnetic run in fifty ended in another state."}, "notes": ["The moments are spins alone, and a site's is that within a sphere whose radius is about 0.4 of its atom's shortest bond.", "The polarisation is averaged over about 0.1 eV."], "caution": "Some of these results are doubtful; see the notes after them.", "values": {"magnetic_order": "ferromagnetic", "kind_of_order_is_decided_in_this_method": true, "net_moment_μB_per_formula_unit": 0.67, "magnetisation_T": 0.05, "site_moments_μB": {"Zr": 0.13}, "spin_polarisation_at_fermi_level_percent": 44, "list_of_orders": [{"order": "parallel spins", "energy_meV_per_magnetic_atom": 0}, {"order": "no moments", "energy_meV_per_magnetic_atom": 4.9}]}, "structure": {"cell": {"a": 6.81, "c": 3.914}, "sites": [["Zr", "3f", 0.4129, 0, 0], ["Pd", "1a", 0, 0, 0], ["Al", "3g", 0.7581, 0, 0.5], ["Ge", "2d", "1/3", "2/3", 0.5]], "relaxed_in": "r²SCAN", "starting_structure": "a calculated one from the Alexandria database"}, "ground_state": {"method": "r²SCAN", "program": "dft", "energy_above_hull_meV_per_atom": 70}, "notes_on_the_results": {"notes": ["By their coarse meshes of k-points, the list's energies can be several meV off.", "DFT often gives a metal weak moments that the real one lacks, so this one's may not be real.", "This is the lowest state found from seven collinear starts. The list's distances and energies, per Zr, are from rougher runs with fewer k-points, on the structure relaxed from parallel spins. With the full k-points, and relaxed only where that promised a gain, the best other state lies 5.2 meV per Zr higher."]}}